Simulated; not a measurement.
{"formula": "Sr2Cu2CoO2Se2", "space_group": "I4/mmm", "property": "magnetic ordering temperature, exchange couplings and magnons", "method": {"name": "r²SCAN fit to collinear orders' energies, with a classical Monte Carlo", "program": "The DFT code and UppASD 6.0.2", "known_error": "On insulators in our tests, it came within a quarter of the measured ordering temperature for 8 of 17, and was mostly too high."}, "notes": ["The couplings are from the energies of collinear orders, with the relaxed crystal held. 14 runs were made, in cells of up to 36 atoms. The k-meshes have 16 to 36 points.", "The Curie–Weiss temperature is much rougher than an ordering temperature, and can have the wrong sign where couplings compete.", "With the same couplings, quantum spins S would have mean-field and Curie–Weiss temperatures (S + 1)/S times as large as these classical ones.", "The remaining notes are on the crystal's structure and ground state.", "r²SCAN can choose the wrong magnetic order, or give one to a crystal that really has none."], "caution": "Some of these results are doubtful; see the notes after them.", "values": {"neel_temperature_K": null}, "structure": {"cell": {"a": 4.004, "c": 18.812}, "sites": [["Sr", "4e", 0, 0, 0.4118], ["Cu", "4d", 0, 0.5, 0.25], ["Co", "2a", 0, 0, 0], ["O", "4c", 0, 0.5, 0], ["Se", "4e", 0, 0, 0.1699]], "relaxed_in": "r²SCAN", "starting_structure": "a measured one from the Crystallography Open Database"}, "ground_state": {"method": "r²SCAN", "program": "dft", "energy_above_hull_meV_per_atom": 37, "magnetic_order": "antiferromagnetic"}, "notes_on_the_results": {"notes": ["The fit is too poor for any of the figures below to be given as a value. Such a misfit comes from couplings of more than two spins, from orbitals that are filled differently in different orders, or from longer couplings than could be fitted.", "They are fitted to E = −Σ J e·e over pairs of unit vectors, so a positive J favours parallel spins. There are 4 couplings, out to 9.8 Å, which take in those of longer bonds. Of the couplings, 3 are too small to tell from none, and taken as none. The fit misses the energies by 65 meV per spin, where those energies span 360 meV per spin. The spins are Co 2.6 μB, by the orders' net moments.", "The chief couplings in meV, each with the first atom's number of such neighbours and how their spins lie: Co–Co −75.8 (4 at 4.00 Å, opposed).", "All of one atom's couplings add up to: Co +303 meV. In such a sum each counts as positive where it favours this order. In the model, parallel spins lie 303 meV per spin above this order, with the structure held.", "In the model this order is stable against every small turn, so no spiral, canting or other order lies lower.", "In a classical Monte Carlo (UppASD) it orders at 488 K, against 1170 K in mean field. Its layers or chains are hardly coupled, or their couplings cancel, and a lone layer or chain of such spins never quite orders. So the Monte Carlo's figure is only an estimate: the temperature at which the order spreads across the finite sample that was simulated, or across one of its layers. Whether and where the real crystal orders would depend on its anisotropy and on quantum fluctuations, which are left out. The Curie–Weiss temperature is −1170 K.", "Magnons, by UppASD's linear spin-wave theory without anisotropy: their band is 229 meV wide, and long waves travel at 99 km/s in the fastest direction. The long waves' speed in the slowest direction couldn't be settled.", "The remaining notes are on the crystal's structure and ground state.", "A distortion to a lower symmetry strains the crystal by up to 0.8%, which is averaged out in the structure that is given.", "Without a U, the gap in r²SCAN of a compound with moments on an open d shell can be several times too narrow."]}, "run_times": {"this_property": ["r²SCAN single point, 6 runs (18 atoms, spin-polarised): from 30 s (32 k-points) to 15 min (36 k-points) on 4 vCPUs (AMD EPYC), summing to 22 min.", "r²SCAN single point, 8 runs (36 atoms, spin-polarised): from 35 s (24 k-points) to 19 min (16 k-points) on 16 vCPUs, summing to 45 min.", "r²SCAN single point, with its SCF unconverged (36 atoms, 16 k-points, spin-polarised): 2.8 min on 4 vCPUs (AMD EPYC).", "UppASD, classical Heisenberg Monte Carlo temperature scan with the model's ground state and spin waves (2 spins and 4 couplings per cell, supercells of some thousands of spins): 88 s on 16 vCPUs (AMD EPYC).", "Together these used 14 vCPU-hours."]}}